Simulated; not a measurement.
{"step": "Si–H + HF → Si–F + H₂", "site": "a dangling bond on Si, backed by three Si", "place": "0.6 Å into the Si from interface 1, the upper (001) face of Si under HfO₂", "stack": "HfO₂ on Si(001)", "series": ["a molecule that takes the H off one passivated site (at H111, a dangling bond on Si, backed by three Si) in a stack of HfO₂ on Si(001), by the molecule", "the step X–H + HF → X–F + H₂ (X is the site's own atom), at the dangling bonds in a stack of HfO₂ on Si(001)"], "model": "The clean cell has 237 atoms and is 10.9 × 10.9 Å in the plane. It repeats 17 Å of Si and 14 Å of amorphous HfO₂, with no vacuum. The cell is a periodic stack of 17 Å of Si(001), at its own r²SCAN lattice in the plane, and 14 Å of amorphous HfO₂, of about 10.0 g/cm³. The channel's two faces have 24 Si–O and 4 Si–H bonds, and 2 Si–Si between their own atoms. The film has just enough oxygen to close every shell. The learned potentials NEP89 and PET-MAD melted the film and cooled it over about 160 ps, with restraints that kept the faces' chosen bonds, the layers and a small dipole, and kept it from crystallising. It was chosen from several such quenches for a clean gap and a weak field in the channel, in r²SCAN. r²SCAN made and undid 24 defects in it, to let it settle, and relaxed its atoms and its period. A real interface has many local structures, and this is only one model.", "method": "Plane-wave PAW DFT in our DFT code, with waves that fade out about a cutoff of 510 eV and end at 561, the one k-point (¼, ¼, ¼) and 0.01 eV of Gaussian smearing. A model of springs sketched routes for this step, with its possible partners and the sides from which they meet. A learned potential followed those, and proposed 2 routes. The meta-GGA r²SCAN took a single point at each one's top, and relaxed the ends of each, with all atoms free in a fixed lattice. It ran a climbing-image nudged elastic band of five inner images on 1 of them. The screened hybrid HSE06 then relaxed that route's ends and band again. The values in the double range-separated hybrid HISS are single points on HSE06's structures. The values in r²SCAN+rVV10 and the GGA RPBE are single points on r²SCAN's structures. The periodic images of each stage's fitted dipole are removed by this study's own model of layered dielectrics. Every functional's start, top and end were solved with a search for lower electronic states. This is one step at one site of one model, and another mechanism can be lower. The energies have no vibrations, tunnelling or temperature.", "known_errors": "Against 10 measured activation energies of H₂'s reaction with dangling bonds and of the H's loss, with zero-point terms, HSE06 was 0.35 eV off on average (16% of their size). That missed our marks, but beat predicting no change between like cases. The others' mean misses were: HISS 0.36 eV (17%), r²SCAN 0.39 eV (18%). At the Si and Ge of a channel, its barriers counted from H₂ in the gas were on average 0.33 eV too low (21%), and its energies to free an H atom 0.48 eV too high (18%). Some of the measured barriers count from H₂ dissolved in the oxide, which could move that first error by 0.1 eV (6%) either way. Those are all in Si, SiGe, SiC or SiO₂, and no other material's, passivant's or step's energy was checked. In 162 cases drawn at random, a wider search from another seed found a top over 0.1 eV lower in r²SCAN for 11, by up to 1.05 eV (65% of its barrier). In 124 cases, VASP's r²SCAN barrier on the same structures differed by 0.01 eV on average (0.9%). A site alone was relaxed once from the clean stack's structure, with no search for lower forms. ", "notes": ["In HSE06 the program warned that an end may lie above its minimum, which would make the barrier from it too low.", "In HSE06 the path passes a well of at least 0.89 eV, so it is more than one step, and only one of its tops was climbed.", "In HSE06 the path dips at least 0.06 eV under its end on that side of the top, so the barrier from that dip is higher.", "The two paths differ in whether Hf224–F239 changes, so some of the functionals' spread may come from that."], "conventions": "The reaction energy is the end's less the start's. Each is this route's own local minimum, with the reactants or the products side by side, and their lowest form can lie well under it. Atoms keep their numbers in the clean stack, but for added ones and the site's own H, which follow those, and z runs across the layers. Each near atom is given in one periodic image, so a bond may cross the cell's edge. An IAO charge is an atom's charge in our DFT code's intrinsic atomic orbitals.", "bonds_in_HSE06": {"broken": ["Si100–H238", "Hf182–F239", "F239–H240"], "formed": ["Si100–F239", "H238–H240"]}, "barrier_eV": {"HSE06": 1.34, "HISS": 1.44, "r²SCAN": 1.22, "r²SCAN+rVV10": 1.18, "RPBE": 1.1}, "reverse_barrier_eV": {"HSE06": 1.71, "HISS": 1.85, "r²SCAN": 1.64, "r²SCAN+rVV10": 1.58, "RPBE": 1.55}, "reaction_energy_eV": {"HSE06": -0.38, "HISS": -0.4, "r²SCAN": -0.42, "r²SCAN+rVV10": -0.4, "RPBE": -0.45}, "eV over the neutral passivated site alone and HF in the gas": {"start": {"HSE06": 0.26, "HISS": 0.2, "r²SCAN": 0.02, "r²SCAN+rVV10": -0.16, "RPBE": 0.72}, "top": {"HSE06": 1.59, "HISS": 1.64, "r²SCAN": 1.24, "r²SCAN+rVV10": 1.02, "RPBE": 1.82}, "end": {"HSE06": -0.12, "HISS": -0.21, "r²SCAN": -0.4, "r²SCAN+rVV10": -0.56, "RPBE": 0.27}}, "eV over the neutral passivated site alone and H₂ in the gas": {"start": {"HSE06": 0.88, "HISS": 0.86, "r²SCAN": 0.85, "r²SCAN+rVV10": 0.73, "RPBE": 1.27}, "top": {"HSE06": 2.21, "HISS": 2.3, "r²SCAN": 2.07, "r²SCAN+rVV10": 1.9, "RPBE": 2.37}, "end": {"HSE06": 0.5, "HISS": 0.45, "r²SCAN": 0.43, "r²SCAN+rVV10": 0.32, "RPBE": 0.83}}, "reaction_energy_between_the_separated_parts_eV": {"HSE06": -0.62, "HISS": -0.66, "r²SCAN": -0.83, "r²SCAN+rVV10": -0.88, "RPBE": -0.56}, "agreement_of_the_functionals": {"spread_of_the_barrier": "0.34 eV, or 25% of HSE06's barrier", "all_give_the_reaction_energy_one_sign": true}, "paths": {"HSE06": {"distance_along_it_angstrom": [0.0, 1.49, 3.03, 5.42, 7.93, 10.03, 11.38], "uncorrected_energy_eV": [0.0, 1.33, 0.46, -0.43, 0.46, -0.23, -0.38], "lengths_angstrom": {"Si100–H238": [1.5, 1.67, 2.47, 2.99, 2.4, 2.67, 2.64], "Si100–F239": [3.03, 2.09, 1.64, 1.62, 1.62, 1.61, 1.62], "Hf182–F239": [2.32, 2.91, 3.25, 3.56, 3.38, 3.55, 3.75], "H238–H240": [1.35, 0.89, 0.75, 0.75, 0.74, 0.74, 0.74], "F239–H240": [0.96, 1.39, 1.88, 2.33, 2.16, 2.12, 2.5]}}, "r²SCAN": {"distance_along_it_angstrom": [0.0, 0.83, 1.82, 2.8, 4.24, 5.21, 6.32], "uncorrected_energy_eV": [0.0, 0.23, 1.23, 0.4, -0.07, -0.26, -0.42], "lengths_angstrom": {"Si100–H238": [1.51, 1.54, 1.83, 2.23, 2.47, 2.51, 2.6], "Si100–F239": [3.03, 2.78, 2.25, 1.67, 1.62, 1.61, 1.63], "Hf182–F239": [2.31, 2.26, 2.36, 3.03, 3.18, 3.4, 3.82], "Hf224–F239": [3.98, 3.98, 4.06, 4.06, 3.65, 3.22, 2.72], "H238–H240": [1.32, 1.22, 0.8, 0.75, 0.74, 0.74, 0.74], "F239–H240": [0.97, 1.0, 1.67, 2.03, 2.35, 2.42, 2.55]}}}, "hydrogen's_vibrations_in_r²SCAN": {"moving_atoms_with_all_others_held": ["H238", "H240"], "harmonic_modes_per_cm": {"start": [508, 641, 716, 1001, 2037, 3001], "top": [35, 479, 664, 781, 1206, 3457], "end": [309, 362, 450, 532, 642, 4322]}, "note": "The top's unstable mode needs atoms that are held here, so it isn't among these, and the top's zero-point term keeps a mode too many.", "zero_point_energy_to_add_eV": {"barrier": {"H": -0.079, "D": -0.056}, "reverse_barrier": {"H": 0.0, "D": 0.0}, "reaction_energy": {"H": -0.08, "D": -0.056}}}, "rates": {"about": "Estimates as (kT/h) exp(−barrier/kT), with any zero-point term above, and with no entropy or tunnelling. They are for atoms that already lie as at that end, so the supply of a reactant isn't in them. A barrier under 0.15 eV has none, nor has a path with no top between its ends, or an end that is held or that lies over a dip. The isotope ratio is from the harmonic partition functions of the modes above. An error of 0.1 eV is a factor of 18 at 125 °C, and of 6 at 400 °C.", "forward at 125 °C": {"log10_per_second": {"HSE06": -3.0, "HISS": -4.3, "r²SCAN": -1.5, "r²SCAN+rVV10": -1.0, "RPBE": 0.0}, "spread_in_decades": 4.3, "rate_over_that_with_D_for_every_moving_H": 1.5}, "forward at 400 °C": {"log10_per_second": {"HSE06": 3.7, "HISS": 3.0, "r²SCAN": 4.6, "r²SCAN+rVV10": 4.9, "RPBE": 5.5}, "spread_in_decades": 2.5, "rate_over_that_with_D_for_every_moving_H": 1.2}, "reverse at 125 °C": {"log10_per_second": {"HSE06": -8.7, "HISS": -10.5, "r²SCAN": -7.8, "r²SCAN+rVV10": -7.1, "RPBE": -6.7}, "spread_in_decades": 3.8, "rate_over_that_with_D_for_every_moving_H": 1.1}, "reverse at 400 °C": {"log10_per_second": {"HSE06": 0.3, "HISS": -0.7, "r²SCAN": 0.9, "r²SCAN+rVV10": 1.3, "RPBE": 1.5}, "spread_in_decades": 2.2, "rate_over_that_with_D_for_every_moving_H": 1.1}}, "electrons_in_HSE06": {"gap of Si, eV": 1.13, "start": {"iao_charges": {"H238": -0.11, "F239": -0.42, "H240": 0.44, "Si100": 0.05}}, "top": {"iao_charges": {"H238": -0.04, "F239": -0.61, "H240": 0.25, "Si100": 0.35}}, "end": {"iao_charges": {"H238": -0.05, "F239": -0.53, "H240": 0.06, "Si100": 0.56}}}, "ends_in_HSE06": {"start": [{"atom": "H238", "bonds_angstrom": {"Si100": 1.505}}, {"atom": "F239", "bonds_angstrom": {"H240": 0.957, "Hf182": 2.325}, "bond_angles_degrees": [109.0]}, {"atom": "H240", "bonds_angstrom": {"F239": 0.957}}, {"atom": "Si100", "bonds_angstrom": {"H238": 1.505, "Si91": 2.331, "Si92": 2.358, "Si99": 2.451}, "bond_angles_degrees": [100.1, 108.9, 110.5, 111.0, 111.3, 114.8]}], "end": [{"atom": "H238", "bonds_angstrom": {"H240": 0.745}}, {"atom": "F239", "bonds_angstrom": {"Si100": 1.616}}, {"atom": "H240", "bonds_angstrom": {"H238": 0.745}}, {"atom": "Si100", "bonds_angstrom": {"F239": 1.616, "Si91": 2.343, "Si92": 2.357, "Si99": 2.429}, "bond_angles_degrees": [102.0, 108.1, 108.8, 110.2, 112.8, 114.8]}]}, "near_atoms_in_HSE06_angstrom": {"start": {"H240": [-0.28, -0.44, 0.39], "H238": [-0.13, 0.56, -0.5], "F239": [-0.46, -1.18, 0.97], "Si100": [-0.38, -0.07, -1.85], "O192": [1.62, 0.25, 1.22], "O164": [-0.63, 2.59, 1.21], "Hf224": [1.38, 2.33, 1.38], "Hf182": [0.98, -1.1, 2.79], "Si99": [-2.06, -1.85, -1.7], "Si92": [1.6, -0.96, -2.75], "O210": [-0.79, 0.0, 3.34], "O110": [-2.53, -2.37, -0.26], "O112": [2.68, 2.25, -0.38], "Si91": [-1.24, 1.77, -3.0], "O157": [-3.07, 1.06, 1.97], "O144": [0.18, -3.23, 2.23], "O105": [1.69, -3.65, -0.82], "Si97": [-2.89, 2.93, -1.8], "O149": [-1.96, -2.39, 3.2], "O108": [-2.59, 3.62, -0.33], "Hf146": [-3.08, -2.83, 1.6], "O106": [-4.03, 1.81, -1.16], "Si89": [-1.01, -3.59, -2.87], "Hf236": [-3.95, 2.54, 0.97], "Si84": [0.32, -2.26, -4.29], "Si96": [-3.77, -0.88, -2.99], "Si83": [-2.55, 0.48, -4.45], "O195": [-4.6, -1.53, 1.54], "Si104": [-5.1, 0.68, -1.92], "O173": [5.42, 1.3, 1.09]}, "top, those over 0.1 Å from the start": {"H240": [0.0, 0.0, 0.0], "H238": [-0.31, 0.75, -0.37], "F239": [0.13, -1.38, -0.02], "Si100": [-0.37, -0.25, -1.71], "O210": [-0.82, -0.02, 3.22], "Si91": [-1.18, 1.69, -2.87], "O144": [0.14, -3.14, 2.19]}, "end, those over 0.1 Å from the start": {"H240": [-2.54, 0.19, 0.22], "H238": [-2.63, 0.24, -0.52], "F239": [-0.13, 0.56, -0.35], "O192": [1.66, 0.2, 1.3], "O110": [-2.33, -2.35, -0.16], "O144": [0.18, -3.11, 2.17], "O106": [-4.13, 1.89, -1.18]}}, "run_times": ["r²SCAN relaxation in our DFT code (237 atoms): 120 s on 16 vCPUs (AMD EPYC).", "r²SCAN single point with a search for lower states in our DFT code, 5 runs (237 to 239 atoms): 243 to 675 s each on 16 vCPUs (AMD EPYC, AMD EPYC 9755, Intel Xeon).", "sketches of the reaction's routes from a model of springs: 5 s on 2 vCPUs (Intel Xeon).", "searches for saddles and their ends with a learned potential, and not DFT (239 atoms): 161 s on one shared H100.", "r²SCAN single point in our DFT code, 2 runs (239 atoms): 65 to 66 s each on 16 vCPUs (AMD EPYC).", "r²SCAN relaxation of a reaction's end in our DFT code, 4 runs (239 atoms): 252 to 440 s each on 16 vCPUs (Intel Xeon).", "r²SCAN elastic band in our DFT code (239 atoms): 2,830 s on 16 vCPUs (Intel Xeon).", "r²SCAN relaxation of a reaction's end in our DFT code (237 atoms): 12 s on one H100.", "HSE06 relaxation in our DFT code (237 atoms): 712 s on 16 vCPUs (AMD EPYC).", "HSE06 single point with a search for lower states in our DFT code (237 atoms): 1,194 s on 32 vCPUs (AMD EPYC).", "HSE06 relaxation of a reaction's end in our DFT code, 2 runs (239 atoms): 1,219 to 1,342 s each on 16 vCPUs (Intel Xeon, Intel Xeon 6975P-C).", "HSE06 elastic band in our DFT code (239 atoms): 14,019 s on 32 vCPUs (Intel Xeon).", "HSE06 single point with a search for lower states in our DFT code, 4 runs (237 to 239 atoms): 60 to 62 s each on one H100.", "HSE06 relaxation of a reaction's end in our DFT code (237 atoms): 20 s on one H100.", "HISS single point with a search for lower states in our DFT code, 4 runs (237 to 239 atoms): 79 to 80 s each on one H100.", "HISS single point with a search for lower states in our DFT code (237 atoms): 1,365 s on 32 vCPUs (AMD EPYC).", "RPBE single point with a search for lower states in our DFT code, 5 runs (237 to 239 atoms): 164 to 534 s each on 16 vCPUs (AMD EPYC, Intel Xeon).", "r²SCAN+rVV10 single point with a search for lower states in our DFT code, 5 runs (237 to 239 atoms): 233 to 612 s each on 16 vCPUs (AMD EPYC, Intel Xeon, Intel Xeon 6975P-C).", "r²SCAN displacements of hydrogen in our DFT code, 3 runs (239 atoms): 492 to 956 s each on 16 vCPUs (AMD EPYC, Intel Xeon)."]}